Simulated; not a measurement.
{"formula": "Sc2O3", "space_group": "Ia-3", "property": "the electronic and static permittivities, Born charges and optical vibrations at Γ", "method": {"name": "a repeat of the dielectric response, starting from the crystal as relaxed in r²SCAN", "program": "VASP 6.6.1", "run_in": "r²SCAN", "the_first_calculation_was_run_in": "r²SCAN", "as_run": ["VASP calculated the response to a field from finite fields, and the vibrations at Γ from displacements in r²SCAN, for the crystal as our DFT code relaxed it."], "by_quantity": ["birefringence: r²SCAN, of the electrons alone, at long wavelengths; in size", "refractive index: r²SCAN, of the electrons alone, at long wavelengths"], "the_first_calculation_in_general": "Perturbation theory gives the electronic permittivity and, except in most magnets, the Born charges. Where it can't take the ground state's functional, another stands in. Harmonic vibrations give the ions' part. Against measurements, r²SCAN's electronic permittivity was typically 5% off (HSE06's 2%), at worst 31% high or 66% low, and the top frequency 3%. Across 120 crystals, r²SCAN's static permittivity was typically 4% off below 20, and 21% above. Our DFT code gives the electrons' response and force constants. A repeat uses VASP. Our own scripts take slopes where runs give only forces or Berry phases, impose symmetry and sum rules, find the modes, and apply Gonze and Lee's formulas.", "caveats": ["VASP's response to a field is on a fixed k-mesh, and unlike our DFT code's has no test of its own error."]}, "notes": ["VASP calculated the response to a field from finite fields, and the vibrations at Γ from displacements in r²SCAN, for the crystal as our DFT code relaxed it.", "VASP's response to a field is on a fixed k-mesh, and unlike our DFT code's has no test of its own error. We set its finite fields up to 2.5 times as strong as those from which VASP warns of tunnelling."], "values": {"electronic_permittivity": 4.25, "static_permittivity": 15.6, "refractive_index": 2.062, "birefringence": 0, "lowest_optical_vibration_at_Γ_in_cm⁻¹": 165, "highest_vibration_at_Γ_without_the_longitudinal_shift_in_cm⁻¹": 667, "highest_vibration_at_Γ_with_the_longitudinal_shift_in_cm⁻¹": 717}, "structure": {"cell": {"a": 9.836}, "sites": [["Sc", "8a", 0, 0, 0], ["Sc", "24d", 0.2859, 0, 0.25], ["O", "48e", 0.0955, 0.1415, 0.6311]], "relaxed_in": "r²SCAN", "starting_structure": "a measured one from the Crystallography Open Database"}, "notes_on_the_results": {"notes": ["Electronic permittivity ε∞, with the ions held: 4.25. Well below the gap and above the vibrations, the mean gives a refractive index of 2.062.", "Born charges in e, as means over directions: Sc1 +3.85 (principal values +2.89, +4.32 and +4.32), Sc2 +3.71 (principal values +3.32, +3.55 and +4.24), O −2.49 (principal values −2.99, −2.31 and −2.19).", "Static permittivity, with the ions free and the cell held: 15.6. Of the 11.4 that the ions add to the mean, 3.74 comes from the vibration at 353 cm⁻¹ (kinetic energy 80% O and 20% Sc), 3.17 from that at 403 cm⁻¹ (72% O and 28% Sc) and 1.44 from that at 326 cm⁻¹ (69% O and 31% Sc). The lowest vibration that adds 0.1 or more is at 250 cm⁻¹ (93% Sc), and adds 0.34. The polar vibrations' mean frequency, weighted by what each adds and taken over inverse squares, is 353 cm⁻¹.", "Optical vibrations at Γ, without the longitudinal shift, run from 165 to 667 cm⁻¹, and number 117. The lowest one's kinetic energy is 87% Sc and 13% O, and the highest one's 90% O and 10% Sc. With the field that a long polar wave brings, the highest frequency in any direction is 717 cm⁻¹, and that vibration's kinetic energy is 70% O and 30% Sc."]}, "run_times": {"this_calculation": ["VASP, r²SCAN finite-field permittivity and Born charges with their ground state (40 atoms, 3×3×3 k-mesh): 3.2 h on 16 vCPUs (Intel Xeon).", "VASP, r²SCAN forces in one displaced cell for Γ phonons, 10 runs (40 atoms, 3×3×3 k-mesh): 8.3 to 17 min each on 16 vCPUs, summing to 2.1 h.", "Together these used 85 vCPU-hours."]}}